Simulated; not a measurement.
{"formula": "AsOCl", "space_group": "P2_1/c", "property": "refractive index and optical absorption", "method": {"name": "r²SCAN+rVV10 by independent particles, moved to HSE06's gap, without excitons, local fields, phonons or spin–orbit coupling", "program": "dft", "known_error": "In our tests on 54 crystals with direct gaps over 1.2 eV, it missed the refractive index measured below the gap by 3% on average, while Abbe numbers were about a quarter too high, and absorption near the edge was often only half the measured."}, "notes": ["Local fields would lower the index and the absorption most for light polarised perpendicular to its chains.", "The onsets share the error of HSE06's gap. In our tests on 150 semiconductors to which it gave 1 to 4 eV, HSE06 missed the measured gap by 0.3 eV on average, and was up to about 1 eV too narrow in ionic ones.", "The remaining notes are on the crystal's structure and ground state.", "The gap in r²SCAN+rVV10 is typically 20 to 30% too narrow, by our tests."], "caution": "The crystal's structure or ground state is in some doubt; see the notes after the results.", "values": {"refractive_index_at_long_wavelengths": 1.95, "electronic_permittivity": 3.8, "refractive_index_at_589_nm": 2.02, "refractive_index_at_589_nm_by_polarisation": {"at 15° from a": 1.82, "along b": 1.89, "at 14° from c": 2.32}, "birefringence_at_long_wavelengths": 0.411, "birefringence_at_589_nm": 0.506, "abbe_number": 17, "onset_of_direct_absorption_at_1_per_μm_eV": 3.65, "onset_above_band_gap_eV": 0.16, "onset_of_direct_absorption_at_10_per_μm_eV": 3.74, "direct_absorption_at_589_nm_per_μm": 0, "efficiency_of_an_ideal_solar_cell_0.5_μm_thick_by_direct_absorption_percent": 0.7}, "structure": {"cell": {"a": 6.075, "b": 4.478, "c": 10.89, "beta": 118.72}, "sites": [["As", "4e", 0.2102, 0.2019, 0.3085], ["O", "4e", 0.1121, 0.6774, 0.7783], ["Cl", "4e", 0.2739, 0.2391, 0.5293]], "relaxed_in": "r²SCAN+rVV10", "starting_structure": "a calculated one, made by putting other elements into a structure from the Materials Project or the Crystallography Open Database and relaxing it with the learned potential PET-OMat"}, "ground_state": {"method": "r²SCAN+rVV10", "program": "dft", "energy_above_hull_meV_per_atom": 5, "magnetic_order": "none"}, "notes_on_the_results": {"notes": ["Every transition is moved up by 0.72 eV, which makes the least direct gap 3.65 eV, as in HSE06. The band gap in HSE06 is 3.49 eV, and without phonons nothing is absorbed between the two.", "The transition across r²SCAN+rVV10's least direct gap, at Γ, is allowed: its Kane energy 2|p|²/m is 3.73 eV, as a mean over polarisations.", "Some polarisation reaches 1 per μm at 3.65 eV, and at 4.87 eV all of them do, a spread of 1.22 eV. The first polarisation lies at 6° from c and the last at 18° from a, 85° apart.", "Up to 11 eV, the mean ε₂, smoothed by 0.1 eV, has peaks of 2.1 at 4.0 eV, 4.2 at 6.9 eV and 3.8 at 8.5 eV.", "The remaining notes are on the crystal's structure and ground state.", "The crystal's relaxation moved far from the starting structure.", "The crystal lies 5 meV per atom above another structure of this formula, one from Alexandria in space group C2."]}, "run_times": {"this_property": ["HSE06 single point with band energies (12 atoms, 36 k-points, bands at 2 k-points): 23 s on 16 vCPUs (Intel Xeon).", "r²SCAN+rVV10 single point with independent-particle optics (12 atoms, 80 k-points, 106 bands, k·p interpolation between the k-points): 72 s on 4 vCPUs (Intel Xeon).", "r²SCAN+rVV10 single point with independent-particle optics (12 atoms, 80 k-points, 1 k-point for the optics, 23 empty bands): 38 s on 4 vCPUs (Intel Xeon).", "Together these used 13 vCPU-minutes."]}}